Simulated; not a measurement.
{"formula": "Co2RuGa3", "space_group": "P4/mmm", "property": "electric field gradients and quadrupole couplings", "method": {"name": "r²SCAN", "program": "dft", "known_error": "In our tests on 74 crystals, none a known magnet or with a U, 83 quadrupole couplings lay typically 10% from the measured ones, but small ones can be far off, and in four salts with nearly degenerate d orbitals Fe's Mössbauer splittings were mostly 1.6 to 3 times too large."}, "notes": ["The gradients are for atoms at rest. Vzz is the tensor's principal value of largest size. A coupling is the size of eQVzz/h, for the isotope's tabulated quadrupole moment Q (Stone, IAEA, INDC(NDS)-0833, 2021). A site's number counts its element's sites in the structure's order.", "The gradients are those of the magnetic state, whose order, uneven filling of the orbitals or slight distortion can give a site a gradient or an asymmetry that the structure's symmetry forbids. Where it makes a site's atoms differ, the largest is given. An NQR line leaves out the hyperfine field of that order, which would split it.", "The remaining notes are on the crystal's structure and ground state.", "r²SCAN puts the magnetic metals Cr, Fe and Co too low in energy beside many of their compounds, so one that has been made can seem unstable, most of all where that element is among its competing phases.", "r²SCAN can give a metal moments that are too large, or that the real one lacks, and can choose the wrong order."], "caution": "Some of these results are doubtful; see the notes after them.", "structure": {"cell": {"a": 2.935, "c": 8.608}, "sites": [["Co", "2g", 0, 0, 0.3404], ["Ru", "1a", 0, 0, 0], ["Ga", "1d", 0.5, 0.5, 0.5], ["Ga", "2h", 0.5, 0.5, 0.1749]], "relaxed_in": "r²SCAN", "starting_structure": "a calculated one from the Alexandria database"}, "values": {"sites": {"Co": {"Vzz_1e21_V_per_m2": -2.45, "asymmetry": 0.31, "isotope": "59Co", "quadrupole_coupling_size_MHz": 24.9, "highest_NQR_line_MHz": 5.29}, "Ru": {"Vzz_1e21_V_per_m2": -2.71, "asymmetry": 0.76, "isotope": "101Ru", "quadrupole_coupling_size_MHz": 30.1, "highest_NQR_line_MHz": 8.29}, "Ga1": {"Vzz_1e21_V_per_m2": -0.85, "asymmetry": 0.58, "Vzz_axis": "at right angles to c", "isotope": "69Ga", "quadrupole_coupling_size_MHz": 3.5, "highest_NQR_line_MHz": 1.84}, "Ga2": {"Vzz_1e21_V_per_m2": -0.3, "asymmetry": 0.16, "Vzz_axis": "at right angles to c", "isotope": "69Ga", "quadrupole_coupling_size_MHz": 1.26, "highest_NQR_line_MHz": 0.633}}}, "ground_state": {"method": "r²SCAN", "program": "dft", "energy_above_hull_meV_per_atom": 51, "magnetic_order": "antiferromagnetic"}, "notes_on_the_results": {"notes": ["At Ga2, a coarser mesh of k-points changes the gradient by 9%.", "By Löwdin's projections, Ga1's p orbital along the axis of Vzz holds 0.83 electrons, and the two across it 0.81 each on average; Ga2's p orbital along the axis of Vzz holds 0.77 electrons, and the two across it 0.76 each on average. These counts move charge from anions to cations, so they compare only between sites with like neighbours, and to about 0.03 electron. In our tests an imbalance of under 0.2 electron followed the gradient poorly.", "At Co and Ru, a coarser mesh of k-points may change the gradient by up to a quarter, or by 0.04 × 10²¹ V/m² where it is small.", "The remaining notes are on the crystal's structure and ground state.", "In its magnetic order, a distortion strains the crystal by up to 1.2%, which is averaged out in the structure that is given."]}, "run_times": {"this_property": ["r²SCAN single point with electric field gradients, 2 runs (12 atoms, spin-polarised): 56 s (576 k-points) and 86 s (1,296 k-points) on 16 vCPUs (AMD EPYC).", "r²SCAN single point (12 atoms, 576 k-points, spin-polarised): 60 s on 16 vCPUs (AMD EPYC).", "Together these used 54 vCPU-minutes."]}}